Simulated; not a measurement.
{"formula": "EuBrF", "space_group": "P4/nmm", "property": "refractive index and optical absorption", "method": {"name": "r²SCAN by independent particles, moved to HSE06's gap, without excitons, local fields, phonons or spin–orbit coupling", "program": "dft", "known_error": "We have no test on magnets, and in our tests on 54 other crystals with direct gaps over 1.2 eV, it missed the refractive index measured below the gap by 3% on average."}, "notes": ["The onsets share the error of HSE06's gap. In our tests on three rock-salt chalcogenides of divalent europium, HSE06's gap was 1 to 1.5 eV narrower than the measured one, and we have no test on its other compounds.", "The remaining notes are on the crystal's structure and ground state.", "r²SCAN can make the volume of a compound of divalent Eu 5% too small.", "r²SCAN puts europium's filled 4f states too high, so the real gap may be much wider than r²SCAN's.", "r²SCAN can choose the wrong magnetic order, or give one to a crystal that really has none."], "caution": "Some of these results are doubtful; see the notes after them.", "values": {"refractive_index_at_long_wavelengths": 1.84, "electronic_permittivity": 3.37, "refractive_index_at_589_nm": 1.88, "refractive_index_at_589_nm_by_polarisation": {"across c": 1.89, "along c": 1.84}, "birefringence_at_long_wavelengths": 0.041, "birefringence_at_589_nm": 0.048, "abbe_number": 27, "onset_of_direct_absorption_at_1_per_μm_eV": 3.43, "onset_above_band_gap_eV": 0.15, "onset_of_direct_absorption_at_10_per_μm_eV": 4.37, "direct_absorption_at_589_nm_per_μm": 0, "efficiency_of_an_ideal_solar_cell_0.5_μm_thick_by_direct_absorption_percent": 1.5}, "structure": {"origin_choice": 2, "cell": {"a": 4.186, "c": 7.367}, "sites": [["Eu", "2c", 0.25, 0.25, 0.189], ["Br", "2c", 0.25, 0.25, 0.649], ["F", "2a", 0.75, 0.25, 0]], "relaxed_in": "r²SCAN", "starting_structure": "a calculated one from the Alexandria database"}, "ground_state": {"method": "r²SCAN", "program": "dft", "energy_above_hull_meV_per_atom": 0, "magnetic_order": "ferromagnetic", "kind_of_order_is_decided_in_this_method": false}, "notes_on_the_results": {"notes": ["Every transition is moved up by 2.02 eV, which makes the least direct gap 3.28 eV, as in HSE06. That is also its band gap.", "The transition across r²SCAN's least direct gap, at Γ, is forbidden or nearly so: its Kane energy 2|p|²/m is under 0.01 eV. No transition at that point up to 3.0 eV higher has a mean Kane energy of 1 eV.", "Some polarisation reaches 1 per μm at 3.39 eV, and at 4.09 eV all of them do, a spread of 0.70 eV. By axis, it is first reached at 3.39 eV across c and 4.09 eV along c.", "Up to 10 eV, the mean ε₂, smoothed by 0.1 eV, has a peak of 2.1 at 4.6 eV.", "The shift exceeds the gap that it corrects, so the strength of the absorption near the edge is uncertain. Where that absorption is strong, the index is uncertain too, even at long wavelengths. In a magnet one shift for all transitions is crude, and those within an ion's own shell, which colour many such crystals, are missing. r²SCAN misplaces the f levels of Eu, so the transitions from or to them are unreliable.", "The remaining notes are on the crystal's structure and ground state.", "The magnetic order is undecided, since the lowest states are too close to rank with confidence.", "The gap depends on the order: in r²SCAN and on the same k-points, another state, with opposed spins and no net moment, has a gap that is 0.15 eV wider."]}, "run_times": {"this_property": ["HSE06 single point with band energies (6 atoms, 75 k-points, bands at 5 k-points, spin-polarised): 12 s on 16 vCPUs (AMD EPYC).", "r²SCAN single point with independent-particle optics (6 atoms, 392 k-points, 196-point k-mesh for the optics, 88 bands, k·p interpolation between the k-points, spin-polarised): 60 s on 4 vCPUs (Intel Xeon).", "r²SCAN single point with independent-particle optics (6 atoms, 392 k-points, 1 k-point for the optics, 34 empty bands, spin-polarised): 63 s on 4 vCPUs (Intel Xeon).", "Together these used 11 vCPU-minutes."]}}